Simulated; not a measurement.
{"formula": "C12H14N2O2S", "space_group": "P2_1", "property": "refractive index and optical absorption", "method": {"name": "r²SCAN+rVV10 by independent particles, moved to HSE06's gap, without excitons, local fields, phonons or spin–orbit coupling", "program": "dft", "known_error": "In our tests on three crystals of molecules or rare-gas atoms the refractive index was 6 to 9% too high, partly because their relaxed cells are denser than the measured ones."}, "notes": ["Local fields, which are strong in a molecule or a molecular ion, would lower the index most along its bonds, and can halve the birefringence, though they hardly changed a carbonate's.", "The onsets rest on HSE06's gap, which is too narrow in such crystals, and leave out excitons, which lower a real edge and so take back much of that error, or reverse it. In our two tests, that gap lay 0.3 and 0.4 eV above the measured edge of absorption.", "Coordinates of k are in the reciprocal axes of the conventional cell.", "The remaining notes are on the crystal's structure and ground state.", "In a crystal of molecules, the gap in r²SCAN+rVV10 was typically 35 to 45% narrower than by G₀W₀ in our tests."], "structure": {"cell": {"a": 6.531, "b": 4.697, "c": 17.979, "beta": 91.39}, "sites": [["C", "2a", 0.0344, 0.0068, 0.4021], ["C", "2a", 0.0601, 0.795, 0.349], ["C", "2a", 0.0842, 0.6528, 0.1295], ["C", "2a", 0.1527, 0.5, 0.0601], ["C", "2a", 0.2012, 0.0985, 0.4452], ["C", "2a", 0.2526, 0.6765, 0.338], ["C", "2a", 0.2791, 0.4425, 0.282], ["C", "2a", 0.2912, 0.7457, 0.1647], ["C", "2a", 0.3941, 0.9814, 0.4343], ["C", "2a", 0.4199, 0.7721, 0.3808], ["C", "2a", 0.4475, 0.9189, 0.8117], ["C", "2a", 0.4374, 0.7451, 0.0977], ["H", "2a", -0.0003, 0.5128, 0.1666], ["H", "2a", 0.0363, 0.4887, 0.0159], ["H", "2a", 0.0702, 0.2184, 0.6841], ["H", "2a", 0.1052, 0.4718, 0.8499], ["H", "2a", 0.1152, 0.6026, 0.5909], ["H", "2a", 0.1289, 0.3538, 0.2666], ["H", "2a", 0.1808, 0.2632, 0.4866], ["H", "2a", 0.2066, 0.2846, 0.0733], ["H", "2a", 0.2785, 0.9515, 0.1925], ["H", "2a", 0.2893, -0.013, 0.9087], ["H", "2a", 0.3731, 0.2716, 0.3057], ["H", "2a", 0.4301, 0.1795, 0.6278], ["H", "2a", 0.524, 0.0548, 0.4678], ["H", "2a", 0.4838, 0.4435, 0.9146], ["O", "2a", 0.0341, 0.3918, 0.8926], ["O", "2a", 0.3179, 0.6727, 0.034], ["N", "2a", 0.3805, 0.5348, 0.2151], ["N", "2a", 0.4175, 0.0246, 0.8803], ["S", "2a", 0.2953, 0.6837, 0.7658]], "relaxed_in": "r²SCAN+rVV10", "starting_structure": "a measured one from the Crystallography Open Database"}, "values": {"refractive_index_at_long_wavelengths": 1.77, "electronic_permittivity": 3.12, "refractive_index_at_589_nm": 1.8, "refractive_index_at_589_nm_by_polarisation": {"along b": 1.76, "at 8° from c": 1.78, "nearly perpendicular to the bc plane": 1.87}, "birefringence_at_long_wavelengths": 0.094, "birefringence_at_589_nm": 0.104, "abbe_number": 29, "onset_of_direct_absorption_at_1_per_μm_eV": 4.83, "onset_above_band_gap_eV": 0.14, "onset_of_direct_absorption_at_10_per_μm_eV": 5.15, "direct_absorption_at_589_nm_per_μm": 0, "efficiency_of_an_ideal_solar_cell_0.5_μm_thick_by_direct_absorption_percent": 0.0}, "ground_state": {"method": "r²SCAN+rVV10", "program": "dft", "energy_above_hull_meV_per_atom": 193, "magnetic_order": "none"}, "notes_on_the_results": {"notes": ["Every transition is moved up by 0.89 eV, which makes the least direct gap 4.77 eV, as in HSE06. The band gap in HSE06 is 4.69 eV, and without phonons nothing is absorbed between the two.", "The transition across r²SCAN+rVV10's least direct gap, at a point near k = (0.28, 0, 0.4), is weak: its Kane energy 2|p|²/m is 0.10 eV, as a mean over polarisations. That is summed over the 2 transitions within about 0.03 eV of the lowest. The first transition at that point whose mean Kane energy is 1 eV or more lies 0.79 eV higher.", "Some polarisation reaches 1 per μm at 4.77 eV, and at 4.95 eV all of them do, a spread of 0.18 eV. The first polarisation lies at 4° from a and the last nearly perpendicular to the ab plane, 86° apart.", "Up to 12 eV, the mean ε₂, smoothed by 0.1 eV, has peaks of 4.0 at 5.6 eV and 4.6 at 6.1 eV."]}, "run_times": {"this_property": ["HSE06 single point with band energies (62 atoms, 12 k-points, bands at 10 k-points): 68 s on 16 vCPUs (Intel Xeon).", "r²SCAN+rVV10 single point with independent-particle optics (62 atoms, 40 k-points, 20-point k-mesh for the optics, 230 bands, k·p interpolation between the k-points): 63 s on 16 vCPUs (Intel Xeon).", "r²SCAN+rVV10 single point with independent-particle optics (62 atoms, 40 k-points, 1 k-point for the optics, 91 empty bands): 44 s on 16 vCPUs (Intel Xeon).", "Together these used 47 vCPU-minutes."]}}